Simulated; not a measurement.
{"material": "amorphous Al₆₉Ba₃₁ oxide", "family": "amorphous high-κ oxides", "design": {"base": "Al", "second": "Ba", "second_percent": 31, "third": null, "third_percent": 0, "fourth": null, "fourth_percent": 0, "nitrogen": 0}, "nominal_atomic_percent": {"Al": 29.42, "Ba": 13.22, "O": 57.36}, "method": "One cell of this glass, which learned potentials quenched from the melt and DFT then relaxed. One cell's values scatter about the glass's. Springs kept the hot anions from pairing. So fast a quench leaves more disorder than a real glass has, and the composition may really crystallise or unmix. VASP then calculated the cells in r²SCAN+rVV10 at one k-point, without spin. A cell counts as relaxed if no force is over 0.15 eV/Å. A learned potential proposes how the ions follow a strain or a field, and directions in which it slides are pinned. That can leave one cell's modulus a fifth too high. The moduli are Voigt's averages, an upper bound. Neighbours are counted within 1.32 times the cation's usual distance to its three nearest anions, and their means are over the cations. The mean bond length averages each kind of bond's median. The formation energy is from the elements' crystals and molecules, whose runs had their own cutoff and k-meshes, with no correction. The electrons' responses are plain r²SCAN's. The spectrum is of independent electrons on a finer mesh, with the empty bands raised by HSE06's shift. Tauc's line is fitted where α is 30,000 to 200,000 per cm, and no gap is given where it ends well below the cells' lowest transitions. The index is at 633 nm, from ε∞ in a finite field, with that spectrum's dispersion.", "check_against_measurements": {"summary": "Against measurements on dense films and bulk glasses of oxides and oxynitrides, this method's mean error, and its root-mean-square error in a change, were: density 1% low and 5% (45 cases); Young's modulus 18% low and 21% (29 cases); index 1% high and 3% (34 cases); dielectric constant κ 3% low and 37% (76 cases); Tauc gap 13% low and 23% (31 cases, and 1 with no value). Over amorphous materials of all sorts, they were 1% high and 2% for 50 bond lengths, and 1% high and 13% for 53 coordination numbers. No formation energy or thermal conductivity was compared.", "properties": {"density": {"bar": "met", "least_change_taken_as_resolved": "12%"}, "Young's modulus": {"bar": "missed, with an error in a change of 21% (23% among films), against a bar of 11% and 64% for predicting no change", "least_change_taken_as_resolved": "26%"}, "refractive index": {"bar": "missed, with an error in a change of 4.1% among films, against a bar of 3.5% and 19% for predicting no change", "least_change_taken_as_resolved": "7%"}, "dielectric constant κ": {"bar": "missed, with an error in a change of 37% (45% among films), against a bar of 15% and 90% for predicting no change", "least_change_taken_as_resolved": "57%"}, "Tauc gap": {"bar": "missed, with an error in a change of 23%, against a bar of 9% and 39% for predicting no change", "least_change_taken_as_resolved": "26%"}, "mean bond length": {"bar": "missed, with an error in a change of 2.7% among films, against a bar of 2% and 22% for predicting no change", "least_change_taken_as_resolved": "4%"}, "mean coordination number": {"bar": "missed, with an error in a change of 13% (15% among films), against a bar of 10% and 69% for predicting no change", "least_change_taken_as_resolved": "17%"}}}, "atoms_in_the_cell": {"Al": 30, "Ba": 13, "O": 58}, "density_g_per_cm3": 3.867, "youngs_modulus_gpa": 72.073, "mean_coordination": 5.047, "mean_bond_length_angstrom": 2.237, "formation_energy_ev_per_atom": -3.256, "static_dielectric_constant": 11.253, "refractive_index": 1.691, "tauc_gap_ev": 5.467, "bulk_modulus_gpa": 61.954, "shear_modulus_gpa": 27.591, "electronic_dielectric_constant": 2.805, "hse06_gap_between_levels_at_gamma_ev": 4.741, "failures": [], "structure_from_the_learned_potential": {"cubic_cell_side_angstrom": 11.487, "positions_angstrom": {"Al": [[10.801, 4.253, 0.488], [1.961, 5.293, 10.422], [10.107, 10.363, 10.213], [4.27, 11.193, 4.463], [3.999, 2.802, 10.109], [1.136, 10.832, 4.545], [6.196, 2.304, 1.165], [7.915, 4.122, 10.757], [0.86, 10.495, 1.157], [6.94, 0.986, 5.44], [2.92, 8.513, 11.292], [3.302, 11.414, 10.853], [10.143, 6.046, 5.894], [7.383, 6.947, 6.847], [1.123, 7.752, 5.881], [6.449, 9.942, 6.242], [5.368, 5.167, 8.745], [6.099, 8.382, 0.143], [8.901, 6.749, 0.558], [0.561, 5.284, 3.273], [10.317, 7.266, 3.164], [2.742, 6.04, 7.825], [0.563, 7.22, 0.579], [10.19, 2.189, 9.883], [7.51, 8.892, 9.103], [5.792, 2.74, 4.055], [0.429, 3.942, 7.675], [5.063, 5.466, 5.576], [2.164, 4.747, 5.279], [5.649, 10.868, 1.597]], "Ba": [[4.199, 8.91, 8.136], [9.127, 10.845, 2.229], [3.91, 1.989, 6.823], [9.703, 9.827, 6.304], [5.104, 5.248, 0.828], [1.629, 2.039, 2.246], [8.719, 4.109, 3.071], [0.821, 0.204, 8.219], [6.995, 0.569, 9.676], [7.97, 3.621, 7.221], [7.049, 7.963, 3.437], [3.17, 8.021, 3.236], [10.85, 7.17, 8.989]], "O": [[9.72, 8.764, 3.726], [11.15, 4.12, 2.216], [7.163, 6.998, 0.45], [1.568, 9.133, 4.923], [10.917, 7.552, 6.332], [0.438, 6.842, 2.349], [2.944, 9.818, 10.124], [5.295, 1.149, 4.638], [6.676, 4.988, 9.87], [11.346, 2.634, 8.625], [6.739, 1.418, 7.094], [6.003, 8.575, 9.911], [6.763, 0.764, 1.734], [1.571, 8.832, 0.984], [9.294, 5.111, 11.38], [7.529, 2.368, 4.498], [8.247, 7.546, 8.232], [1.986, 4.259, 3.608], [7.494, 10.852, 5.135], [0.071, 11.343, 5.818], [5.305, 3.775, 5.33], [8.488, 9.71, 10.267], [7.449, 3.51, 0.85], [1.472, 6.329, 4.873], [4.765, 10.364, 5.954], [0.56, 11.009, 2.839], [10.815, 2.635, 11.44], [10.81, 10.539, 0.339], [5.091, 6.4, 4.129], [6.647, 8.241, 5.969], [4.39, 7.96, 0.63], [2.641, 0.312, 4.561], [8.588, 2.938, 9.657], [10.546, 4.861, 7.095], [3.309, 1.227, 9.602], [1.518, 3.55, 6.369], [4.685, 10.346, 3.003], [2.007, 7.067, 10.796], [9.873, 0.515, 9.588], [5.333, 3.148, 2.463], [4.841, 11.151, 0.096], [6.74, 9.514, 1.342], [8.396, 6.011, 5.778], [5.315, 2.458, 11.175], [0.51, 5.38, 11.42], [2.013, 0.176, 0.523], [3.454, 5.367, 6.345], [4.008, 6.258, 8.998], [1.479, 5.095, 8.688], [6.966, 10.081, 7.899], [6.039, 5.769, 7.137], [10.388, 7.612, 0.116], [2.028, 7.555, 7.375], [10.563, 5.758, 4.218], [8.99, 6.549, 2.29], [11.025, 9.636, 8.905], [4.632, 3.57, 8.637], [3.052, 4.062, 10.957]]}}, "structure_relaxed_by_dft": {"cubic_cell_side_angstrom": 11.48, "positions_angstrom": {"Al": [[10.792, 4.241, 0.505], [1.948, 5.272, 10.429], [10.1, 10.355, 10.199], [4.263, 11.188, 4.458], [3.997, 2.786, 10.104], [1.129, 10.834, 4.527], [6.204, 2.3, 1.168], [7.922, 4.121, 10.75], [0.864, 10.488, 1.152], [6.935, 0.989, 5.426], [2.919, 8.496, 11.288], [3.315, 11.385, 10.84], [10.127, 6.05, 5.892], [7.363, 6.946, 6.841], [1.114, 7.752, 5.874], [6.427, 9.948, 6.252], [5.367, 5.158, 8.739], [6.094, 8.365, 0.144], [8.894, 6.75, 0.554], [0.559, 5.288, 3.28], [10.316, 7.281, 3.169], [2.736, 6.036, 7.831], [0.562, 7.214, 0.582], [10.202, 2.185, 9.869], [7.503, 8.887, 9.104], [5.777, 2.747, 4.056], [0.433, 3.94, 7.664], [5.06, 5.463, 5.578], [2.183, 4.758, 5.264], [5.655, 10.844, 1.6]], "Ba": [[4.189, 8.886, 8.126], [9.122, 10.81, 2.199], [3.907, 1.987, 6.814], [9.687, 9.832, 6.307], [5.096, 5.239, 0.82], [1.644, 2.062, 2.208], [8.686, 4.157, 3.088], [0.847, 0.186, 8.224], [7.002, 0.586, 9.659], [7.972, 3.611, 7.212], [7.037, 7.975, 3.452], [3.163, 8.003, 3.226], [10.852, 7.161, 8.984]], "O": [[9.711, 8.777, 3.745], [11.132, 4.115, 2.235], [7.154, 6.979, 0.444], [1.565, 9.135, 4.918], [10.902, 7.556, 6.327], [0.437, 6.845, 2.351], [2.934, 9.794, 10.11], [5.289, 1.15, 4.623], [6.678, 4.969, 9.858], [11.354, 2.622, 8.608], [6.731, 1.413, 7.089], [5.993, 8.561, 9.904], [6.761, 0.753, 1.729], [1.569, 8.825, 0.981], [9.295, 5.108, 11.38], [7.511, 2.395, 4.511], [8.24, 7.545, 8.222], [2.001, 4.272, 3.589], [7.468, 10.837, 5.125], [0.072, 11.353, 5.81], [5.254, 3.766, 5.33], [8.479, 9.712, 10.266], [7.454, 3.503, 0.847], [1.462, 6.329, 4.863], [4.743, 10.394, 5.977], [0.544, 11.009, 2.826], [10.832, 2.628, 11.427], [10.816, 10.53, 0.321], [5.096, 6.392, 4.12], [6.596, 8.239, 5.987], [4.387, 7.95, 0.645], [2.635, 0.316, 4.528], [8.601, 2.939, 9.651], [10.536, 4.867, 7.099], [3.332, 1.202, 9.588], [1.532, 3.568, 6.36], [4.703, 10.317, 3.015], [2.014, 7.044, 10.806], [9.875, 0.513, 9.576], [5.341, 3.154, 2.457], [4.846, 11.104, 0.096], [6.749, 9.492, 1.344], [8.38, 6.024, 5.76], [5.302, 2.446, 11.182], [0.509, 5.371, 11.439], [2.03, 0.163, 0.518], [3.455, 5.397, 6.342], [4.014, 6.253, 8.991], [1.473, 5.089, 8.692], [6.969, 10.079, 7.901], [6.044, 5.746, 7.131], [10.381, 7.613, 0.109], [2.012, 7.547, 7.373], [10.549, 5.766, 4.216], [8.984, 6.583, 2.289], [11.014, 9.629, 8.883], [4.624, 3.564, 8.637], [3.037, 4.033, 10.954]]}}, "run_times": ["melt and quench on the learned potential PET-MAD-S 1.6 (with VASP's single points, to correct its pressure), 6 runs (101 to 103 atoms): 4,924 to 9,856 s each on 4 vCPUs (AMD EPYC).", "r²SCAN+rVV10 relaxation in VASP, 6 runs (101 to 103 atoms): 265 to 684 s each on 16 vCPUs (AMD EPYC, Intel Xeon).", "r²SCAN response to a field in VASP, 4 runs (101 to 103 atoms): 954 to 1,617 s each on 16 vCPUs (AMD EPYC, Intel Xeon).", "r²SCAN+rVV10 force constants in VASP, 4 runs (101 to 103 atoms): 597 to 653 s each on 16 vCPUs (AMD EPYC, Intel Xeon).", "r²SCAN+rVV10 elastic constants in VASP, 6 runs (101 to 103 atoms): 784 to 1,242 s each on 16 vCPUs (AMD EPYC, Intel Xeon).", "HSE06 levels in VASP, 4 runs (101 to 103 atoms): 160 to 238 s each on 16 vCPUs (AMD EPYC, Intel Xeon).", "r²SCAN optical spectrum in VASP, 4 runs (101 to 103 atoms): 512 to 1,064 s each on 16 vCPUs (AMD EPYC)."]}